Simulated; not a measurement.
{"formula": "BaO2", "space_group": "Pnma", "property": "magnetic ground state among collinear orders", "method": {"name": "r²SCAN", "program": "dft", "known_error": "On insulators without a U in our tests, it told rightly whether a magnet has a net moment or is an antiferromagnet in 124 of 135, missed measured ordered moments by 0.4 μB on average, and gave an order to 9 of 22 that really have none. Its competing phases and elements may have used one too. Put on one zero, their energies agreed within 0.13 meV per atom in nine of ten, but about one magnetic run in fifty ended in another state."}, "notes": ["The gap in r²SCAN is typically 20 to 30% too narrow, by our tests."], "values": {"magnetic_order": "none", "kind_of_order_is_decided_in_this_method": true, "net_moment_μB_per_formula_unit": 0.0}, "structure": {"cell": {"a": 8.6, "b": 5.367, "c": 4.332}, "sites": [["Ba", "4c", 0.1238, 0.25, 0.1607], ["O", "4c", 0.3124, 0.25, 0.6013], ["O", "4c", 0.4293, 0.25, 0.8481]], "relaxed_in": "r²SCAN", "starting_structure": "a guess, made by putting other elements into another crystal's structure, and relaxing or resizing it with learned potentials"}, "ground_state": {"method": "r²SCAN", "program": "dft", "energy_above_hull_meV_per_atom": 23}, "notes_on_the_results": {"notes": ["The crystal lies 23 meV per atom above another structure of this formula, a measured one (COD 9013413) in space group I4/mmm.", "No moments survive from a start with parallel spins."]}}